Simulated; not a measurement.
{"formula": "Ag2BiSbSe4", "space_group": "Imma", "property": "point defect", "of": {"defect": "F on Se's site", "site": ["Se", "8i", 0.2419, 0.25, 0.0007]}, "method": {"name": "HSE06 supercell at one k-point, with the atoms held where r²SCAN left them after a search in PBEsol, and corrected for its size", "program": "VASP 6.6.1, with our DFT code for the band gap and the permittivities, and pydefect 0.10.1 for the correction"}, "notes": ["Only the nearest neighbours are listed, so longer bonds may be left out.", "A shallow level's depth isn't the hybrid's own, since the model takes its mass and permittivity from the study in r²SCAN.", "The remaining notes are on the crystal's structure and ground state.", "r²SCAN puts Cu's and Ag's filled d levels too high, so such a compound's gap is typically 0.6 to 1.1 eV too narrow, and can close."], "structure": {"cell": {"a": 8.181, "b": 8.224, "c": 11.604}, "sites": [["Ag", "4a", 0, 0, 0], ["Ag", "4c", 0.25, 0.25, 0.25], ["Bi", "4b", 0, 0, 0.5], ["Sb", "4d", 0.25, 0.25, 0.75], ["Se", "8h", 0, 0.0015, 0.246], ["Se", "8i", 0.2419, 0.25, 0.0007]], "relaxed_in": "r²SCAN", "starting_structure": "a calculated one from the Alexandria database"}, "values": {"host_band_gap_eV": 0.66, "stable_charges": [1, 0], "transition_levels": [{"charges": "+1/0", "above_valence_band_eV": 0.66, "below_conduction_band_eV": 0.0, "kind": "shallow donor"}]}, "ground_state": {"method": "r²SCAN", "program": "our DFT code", "energy_above_hull_meV_per_atom": 18, "magnetic_order": "none"}, "notes_on_the_results": {"notes": ["Charges from +1 to −1 were calculated, in a supercell of 64 atoms whose images lie 11.6 Å apart. There, at one mean-value k-point, away from Γ, VASP relaxed twelve defect structures with PBEsol, and then, with r²SCAN, the best at each charge that the defect held. A relaxation stops, often at its first step in the second functional, once it is predicted to gain under 4 meV more in the first or 8 meV in the second, and that gain is counted. One that runs out of steps may have up to 50 meV left. The size correction (after Kumagai and Oba) uses a static permittivity of 80 to over 200 by axis. Of two sites it is on the one that is lowest at a charge of +1, by 0.06 eV in PBEsol. Its other charges were started only there, and on another site its levels may differ.", "VASP then ran HSE06 on two of the defect's structures and on the perfect cell, with the atoms held. Those are the states that were stable in r²SCAN or might become so, and the hybrid hasn't tested any other charge. The valence-band top is the perfect cell's highest level, moved by r²SCAN's step from its k-point to the true top, and the gap of 0.7 eV is HSE06's by our DFT code. These values leave out spin–orbit coupling, which narrows the ground state's gap by 0.08 eV.", "As the Fermi level rises through the gap, the defect's charge goes from +1 to 0. (+1/0) is shallow: no deeper state of its electron was found, and a hydrogen-like model with a calculated band mass of 0.22 free-electron masses binds it by under 0.01 eV. No negative state was found to be stable in the gap (though the crossing (+1/−1) lies only 0.08 eV inside the conduction band).", "Counting from the valence-band top, the study from r²SCAN's energies, in the same gap, has (+1/−1) at 0.63 eV.", "At a charge of +1, it has 2 Bi at 2.40 to 2.45 Å and 1 Sb at 2.69 Å, where Se had 3 Ag at 2.85 to 2.89 Å, 1 Sb at 2.91 Å and 2 Bi at 2.95 Å (of which 3 Ag are now 3.37 to 3.61 Å away), and lies 0.7 Å off the site."], "on_the_method": {"known_error": "Twenty donors' levels were 0.13 eV from measured ones on average, but the eight deeper than 0.1 eV were 0.3 off and the worst 1.2."}}, "run_times": {"this_property": ["Our DFT code, HSE06 single point with band energies (16 atoms, 48 k-points, bands at 9 k-points): 6.2 min on 16 vCPUs (Intel Xeon).", "Our DFT code, HSE06 single point (16 atoms, 48 k-points): 3.6 min on 16 vCPUs (Intel Xeon).", "Our DFT code, r²SCAN single point with band energies (16 atoms, 48 k-points, bands at 4 k-points): 32 s on 4 vCPUs (Intel Xeon).", "Our DFT code, r²SCAN DFPT Γ-point phonons, permittivity and Born charges with their ground state (16 atoms, 72 k-points, 7×7×7 k-mesh for the density and further k-points of its own for the field's response): 9.0 min on 16 vCPUs (Intel Xeon).", "Our DFT code, r²SCAN DFPT Γ-point phonons with their ground state (16 atoms, 6×6×6 k-mesh): 6.0 min on 16 vCPUs (Intel Xeon).", "pydefect, finite-size charge corrections, 13 runs: 2 to 4 s each on 4 vCPUs (AMD EPYC), summing to 37 s.", "Its runs, timed or not, include those on the perfect crystal, and the semilocal search for the defect's structures."]}}